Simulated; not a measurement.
{"series": "Core levels after adsorption of aromatic rings on bare W(110)", "what_changes": "the ring", "about": "These values are gathered from the members' own records, and the series may have further members that aren't given here. A pair of members is compared in the methods that have both. The methods disagree on it if two put it in opposite orders, each by more than any stated margin, and it's otherwise too close to tell if one is within that margin. Signs are counted likewise. A percentage is null where the mean size is within the margin. Agreement between methods doesn't show that they're right.", "quantities": [{"quantity": "C 1s binding energy from the Fermi level, in eV", "methods_and_checks": ["Plane-wave PAW DFT in VASP 6.6.1, as the difference of total energies with and without a core hole, corrected on a surface for the hole's periodic images. Each functional takes the same structure, which r²SCAN+rVV10 in our DFT code relaxed, mostly from a learned potential's proposal. Each element's binding energies are tied to one measured line, so the functionals' agreement on their size shows little, and it's their changes between members that test them. The runs have a frozen core, and on our test molecules r²SCAN's 2p shifts of Al, Si, P and S were on average 6 to 7% larger than all-electron PySCF's, by up to 0.6 eV, and some metals' were off by as large a share or more. A small shift whose initial- and final-state parts nearly cancel can be off by a larger one. A member with unlike atoms of an element gives the sort that its note names. Unless the quantity names an element, that atom can be of another element from one member to the next, as the one that binds comes first. Outside metals each face has its own zero, its vacuum level, so a change of binding energy between faces includes that of their potentials, and spectra wouldn't show it as it stands. Members can differ in their site and coverage, and their own records have the known errors."], "members": [{"member": "C6H6", "note": "1s of C in C6H6, bonded to H and 2 C, and to W of the surface; the mean of 3 at 283.83 and 3 at 284.52 in r²SCAN; its sort is unchecked against measurements", "r²SCAN": 284.18, "RPBE": 284.2, "PBEsol": 284.3}, {"member": "pyridine", "note": "1s of C in pyridine, bonded to H, N and C, and to 2 W of the surface; its sort is unchecked against measurements", "r²SCAN": 285.22, "RPBE": 285.24, "PBEsol": 285.35}, {"member": "pyrrole", "note": "1s of C in pyrrole, bonded to H and 2 C, and to 2 W of the surface; its sort is unchecked against measurements", "r²SCAN": 284.31, "RPBE": 284.37, "PBEsol": 284.49}, {"member": "thiophene", "note": "1s of C in thiophene, bonded to H and 2 C, and to 2 W of the surface; its sort is unchecked against measurements", "r²SCAN": 284.39, "RPBE": 284.4, "PBEsol": 284.51}, {"member": "imidazole", "note": "1s of C in imidazole, bonded to H and 2 N, and to W of the surface; its sort is unchecked against measurements", "r²SCAN": 285.2, "RPBE": 285.25, "PBEsol": 285.38}, {"member": "triazole", "note": "1s of C in triazole, bonded to H and 2 N, and to 2 W of the surface; its sort is unchecked against measurements", "r²SCAN": 285.95, "RPBE": 285.97, "PBEsol": 286.1}, {"member": "benzotriazole", "note": "1s of C in benzotriazole, bonded to H and 2 C, and to 2 W of the surface; the mean of 1 at 284.58 and 1 at 284.92 in r²SCAN; its sort is unchecked against measurements", "r²SCAN": 284.75, "RPBE": 284.75, "PBEsol": 284.87}], "agreement": {"margin": 0.1, "all methods": {"on_each_member's_sign": {"agree": 7, "disagree": 0}, "on_each_pair's_order": {"agree": 19, "disagree": 0, "too_close_to_tell": 2}}, "RPBE against r²SCAN": {"on_each_member's_sign": {"agree": 7, "disagree": 0}, "on_each_pair's_order": {"agree": 19, "disagree": 0, "too_close_to_tell": 2}, "mean_difference": 0.0257, "mean_absolute_difference_as_percent_of_the_mean_size": 0.0, "mean_absolute_difference_in_changes_between_members_as_percent_of_their_mean_size": 3.3}, "PBEsol against r²SCAN": {"on_each_member's_sign": {"agree": 7, "disagree": 0}, "on_each_pair's_order": {"agree": 19, "disagree": 0, "too_close_to_tell": 2}, "mean_difference": 0.143, "mean_absolute_difference_as_percent_of_the_mean_size": 0.1, "mean_absolute_difference_in_changes_between_members_as_percent_of_their_mean_size": 4.2}}}, {"quantity": "shift of the named atom's line from the free molecule's, in eV", "methods_and_checks": ["Plane-wave PAW DFT in VASP 6.6.1, as the difference of total energies with and without a core hole, corrected on a surface for the hole's periodic images. Each functional takes the same structure, which r²SCAN+rVV10 in our DFT code relaxed, mostly from a learned potential's proposal. Each element's binding energies are tied to one measured line, so the functionals' agreement on their size shows little, and it's their changes between members that test them. The runs have a frozen core, and on our test molecules r²SCAN's 2p shifts of Al, Si, P and S were on average 6 to 7% larger than all-electron PySCF's, by up to 0.6 eV, and some metals' were off by as large a share or more. A small shift whose initial- and final-state parts nearly cancel can be off by a larger one. A member with unlike atoms of an element gives the sort that its note names. Unless the quantity names an element, that atom can be of another element from one member to the next, as the one that binds comes first. Outside metals each face has its own zero, its vacuum level, so a change of binding energy between faces includes that of their potentials, and spectra wouldn't show it as it stands. Members can differ in their site and coverage, and their own records have the known errors."], "members": [{"member": "C6H6", "note": "1s of C in C6H6, bonded to H and 2 C, and to W of the surface; the mean of 3 at -1.57 and 3 at -0.88 in r²SCAN; counted from free C6H6's C bonded to H and 2 C; its sort is unchecked against measurements", "r²SCAN": -1.22, "RPBE": -1.35, "PBEsol": -1.19}, {"member": "pyridine", "note": "1s of N in pyridine, bonded to 2 C, and to W of the surface; counted from free pyridine's N bonded to 2 C; its sort is unchecked against measurements", "r²SCAN": -1.67, "RPBE": -1.77, "PBEsol": -1.58}, {"member": "pyrrole", "note": "1s of N in pyrrole, bonded to H and 2 C, and to W of the surface; counted from free pyrrole's N bonded to H and 2 C; its sort is unchecked against measurements", "r²SCAN": -1.42, "RPBE": -1.52, "PBEsol": -1.32}, {"member": "thiophene", "note": "2p3/2 of S in thiophene, bonded to 2 C, and to W of the surface; counted from free thiophene's S bonded to 2 C; its sort is unchecked against measurements", "r²SCAN": -1.64, "RPBE": -1.8, "PBEsol": -1.64}, {"member": "imidazole", "note": "1s of N in imidazole, bonded to 2 C, and to 2 W of the surface; counted from free imidazole's N bonded to 2 C; its sort is unchecked against measurements", "r²SCAN": -0.85, "RPBE": -0.93, "PBEsol": -0.7}, {"member": "triazole", "note": "1s of N in triazole, bonded to H, N and C, and to W of the surface; counted from free triazole's N bonded to H, C and N; its sort is unchecked against measurements", "r²SCAN": -2.21, "RPBE": -2.3, "PBEsol": -2.13}, {"member": "benzotriazole", "note": "1s of N in benzotriazole, bonded to C and N, and to 2 W of the surface; counted from free benzotriazole's N bonded to N and C; its sort is unchecked against measurements", "r²SCAN": -0.69, "RPBE": -0.76, "PBEsol": -0.55}], "agreement": {"margin": 0.1, "all methods": {"on_each_member's_sign": {"agree": 7, "disagree": 0}, "on_each_pair's_order": {"agree": 20, "disagree": 0, "too_close_to_tell": 1}}, "RPBE against r²SCAN": {"on_each_member's_sign": {"agree": 7, "disagree": 0}, "on_each_pair's_order": {"agree": 20, "disagree": 0, "too_close_to_tell": 1}, "mean_difference": -0.104, "mean_absolute_difference_as_percent_of_the_mean_size": 7.5, "mean_absolute_difference_in_changes_between_members_as_percent_of_their_mean_size": 5.7}, "PBEsol against r²SCAN": {"on_each_member's_sign": {"agree": 7, "disagree": 0}, "on_each_pair's_order": {"agree": 20, "disagree": 0, "too_close_to_tell": 1}, "mean_difference": 0.0843, "mean_absolute_difference_as_percent_of_the_mean_size": 6.1, "mean_absolute_difference_in_changes_between_members_as_percent_of_their_mean_size": 10.4}}}, {"quantity": "shift from the substrate's own line, of a surface atom that the species has changed, in eV", "methods_and_checks": ["Plane-wave PAW DFT in VASP 6.6.1, as the difference of total energies with and without a core hole, corrected on a surface for the hole's periodic images. Each functional takes the same structure, which r²SCAN+rVV10 in our DFT code relaxed, mostly from a learned potential's proposal. Each element's binding energies are tied to one measured line, so the functionals' agreement on their size shows little, and it's their changes between members that test them. The runs have a frozen core, and on our test molecules r²SCAN's 2p shifts of Al, Si, P and S were on average 6 to 7% larger than all-electron PySCF's, by up to 0.6 eV, and some metals' were off by as large a share or more. A small shift whose initial- and final-state parts nearly cancel can be off by a larger one. A member with unlike atoms of an element gives the sort that its note names. Unless the quantity names an element, that atom can be of another element from one member to the next, as the one that binds comes first. Outside metals each face has its own zero, its vacuum level, so a change of binding energy between faces includes that of their potentials, and spectra wouldn't show it as it stands. Members can differ in their site and coverage, and their own records have the known errors."], "members": [{"member": "C6H6", "note": "4f7/2 of surface W bonded to 10 W, and to C of the species; its sort is unchecked against measurements", "r²SCAN": -0.23, "RPBE": -0.22, "PBEsol": -0.21}, {"member": "pyridine", "note": "4f7/2 of surface W bonded to 10 W, and to N of the species; its sort is unchecked against measurements", "r²SCAN": 0.06, "RPBE": 0.05, "PBEsol": 0.06}, {"member": "pyrrole", "note": "4f7/2 of surface W bonded to 10 W, and to 2 C of the species; the mean of 2 at -0.41 and 1 at 0.11 in r²SCAN; its sort is unchecked against measurements", "r²SCAN": -0.23, "RPBE": -0.22, "PBEsol": -0.22}, {"member": "thiophene", "note": "4f7/2 of surface W bonded to 10 W, and to 2 C of the species; its sort is unchecked against measurements", "r²SCAN": -0.16, "RPBE": -0.17, "PBEsol": -0.17}, {"member": "imidazole", "note": "4f7/2 of surface W bonded to 10 W, and to N of the species; its sort is unchecked against measurements", "r²SCAN": -0.08, "RPBE": -0.08, "PBEsol": -0.07}, {"member": "triazole", "note": "4f7/2 of surface W bonded to 10 W, and to N and C of the species; its sort is unchecked against measurements", "r²SCAN": 0.08, "RPBE": 0.08, "PBEsol": 0.08}, {"member": "benzotriazole", "note": "4f7/2 of surface W bonded to 10 W, and to N of the species; its sort is unchecked against measurements", "r²SCAN": -0.06, "RPBE": -0.06, "PBEsol": -0.05}], "agreement": {"margin": 0.1, "all methods": {"on_each_member's_sign": {"agree": 3, "disagree": 0, "too_close_to_tell": 4}, "on_each_pair's_order": {"agree": 14, "disagree": 0, "too_close_to_tell": 7}}, "RPBE against r²SCAN": {"on_each_member's_sign": {"agree": 3, "disagree": 0, "too_close_to_tell": 4}, "on_each_pair's_order": {"agree": 14, "disagree": 0, "too_close_to_tell": 7}, "mean_difference": 0.0, "mean_absolute_difference_as_percent_of_the_mean_size": 4.4, "mean_absolute_difference_in_changes_between_members_as_percent_of_their_mean_size": 6.2}, "PBEsol against r²SCAN": {"on_each_member's_sign": {"agree": 3, "disagree": 0, "too_close_to_tell": 4}, "on_each_pair's_order": {"agree": 14, "disagree": 0, "too_close_to_tell": 7}, "mean_difference": 0.00571, "mean_absolute_difference_as_percent_of_the_mean_size": 6.7, "mean_absolute_difference_in_changes_between_members_as_percent_of_their_mean_size": 7.5}}}, {"quantity": "N 1s binding energy from the Fermi level, in eV", "methods_and_checks": ["Plane-wave PAW DFT in VASP 6.6.1, as the difference of total energies with and without a core hole, corrected on a surface for the hole's periodic images. Each functional takes the same structure, which r²SCAN+rVV10 in our DFT code relaxed, mostly from a learned potential's proposal. Each element's binding energies are tied to one measured line, so the functionals' agreement on their size shows little, and it's their changes between members that test them. The runs have a frozen core, and on our test molecules r²SCAN's 2p shifts of Al, Si, P and S were on average 6 to 7% larger than all-electron PySCF's, by up to 0.6 eV, and some metals' were off by as large a share or more. A small shift whose initial- and final-state parts nearly cancel can be off by a larger one. A member with unlike atoms of an element gives the sort that its note names. Unless the quantity names an element, that atom can be of another element from one member to the next, as the one that binds comes first. Outside metals each face has its own zero, its vacuum level, so a change of binding energy between faces includes that of their potentials, and spectra wouldn't show it as it stands. Members can differ in their site and coverage, and their own records have the known errors."], "members": [{"member": "pyridine", "note": "1s of N in pyridine, bonded to 2 C, and to W of the surface; its sort is unchecked against measurements", "r²SCAN": 398.0, "RPBE": 398.03, "PBEsol": 398.19}, {"member": "pyrrole", "note": "1s of N in pyrrole, bonded to H and 2 C, and to W of the surface; its sort is unchecked against measurements", "r²SCAN": 399.84, "RPBE": 399.89, "PBEsol": 400.0}, {"member": "imidazole", "note": "1s of N in imidazole, bonded to 2 C, and to 2 W of the surface; its sort is unchecked against measurements", "r²SCAN": 398.57, "RPBE": 398.64, "PBEsol": 398.83}, {"member": "triazole", "note": "1s of N in triazole, bonded to H, N and C, and to W of the surface; its sort is unchecked against measurements", "r²SCAN": 400.52, "RPBE": 400.54, "PBEsol": 400.66}, {"member": "benzotriazole", "note": "1s of N in benzotriazole, bonded to C and N, and to 2 W of the surface; its sort is unchecked against measurements", "r²SCAN": 399.58, "RPBE": 399.6, "PBEsol": 399.79}], "agreement": {"margin": 0.1, "all methods": {"on_each_member's_sign": {"agree": 5, "disagree": 0}, "on_each_pair's_order": {"agree": 10, "disagree": 0}}, "RPBE against r²SCAN": {"on_each_member's_sign": {"agree": 5, "disagree": 0}, "on_each_pair's_order": {"agree": 10, "disagree": 0}, "mean_difference": 0.038, "mean_absolute_difference_as_percent_of_the_mean_size": 0.0, "mean_absolute_difference_in_changes_between_members_as_percent_of_their_mean_size": 2.1}, "PBEsol against r²SCAN": {"on_each_member's_sign": {"agree": 5, "disagree": 0}, "on_each_pair's_order": {"agree": 10, "disagree": 0}, "mean_difference": 0.192, "mean_absolute_difference_as_percent_of_the_mean_size": 0.0, "mean_absolute_difference_in_changes_between_members_as_percent_of_their_mean_size": 4.6}}}]}